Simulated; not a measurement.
{"formula": "Sc2FeAgC", "space_group": "P4/mmm", "property": "plasma frequency and Fermi velocity", "method": {"name": "r²SCAN", "program": "The DFT code and BoltzTraP2 26.3.1", "known_error": "In our tests on 28 metals, its plasma frequencies missed the measured ones by 13% in the median and were mostly too high, most of all in the magnets Fe and FeSn, at 1.7 and 2.6 times the measured."}, "notes": ["BoltzTraP2 interpolated the bands from 2025 irreducible k-points. The sums over the Fermi surface are at 300 K, without spin–orbit coupling. The plasma frequency is Drude's, unscreened. All electrons are taken to have one mean free path λ, which isn't calculated. Correlations that make electrons heavier are left out.", "These are the figures of the magnetic order that is given, and can change much with that order.", "The remaining notes are on the crystal's structure and ground state.", "r²SCAN puts the magnetic metals Cr, Fe and Co too low in energy beside many of their compounds, so one that has been made can seem unstable, most of all where that element is among its competing phases.", "r²SCAN can give a metal moments that are too large, or that the real one lacks, and can choose the wrong order."], "values": {"plasma_frequency_eV": 3.05, "rms_fermi_velocity_1e5_m_per_s": 4.15, "resistivity_times_mean_free_path_1e-16_ohm_m2": 23.3, "lowest_plasma_frequency_eV": 2.91, "highest_plasma_frequency_eV": 3.32, "resistivity_times_mean_free_path_along_best_axis_1e-16_ohm_m2": 20.6, "resistivity_times_mean_free_path_along_worst_axis_1e-16_ohm_m2": 24.9}, "structure": {"cell": {"a": 4.606, "c": 3.708}, "sites": [["Sc", "2e", 0, 0.5, 0.5], ["Fe", "1a", 0, 0, 0], ["Ag", "1c", 0.5, 0.5, 0], ["C", "1b", 0, 0, 0.5]], "relaxed_in": "r²SCAN", "starting_structure": "a calculated one from the Alexandria database"}, "ground_state": {"method": "r²SCAN", "program": "dft", "energy_above_hull_meV_per_atom": 29, "magnetic_order": "antiferromagnetic"}, "notes_on_the_results": {"notes": ["The plasma frequency is 2.91 eV in the ab plane and 3.32 along c, with a root mean square of 3.05. On their own k-mesh, these sums have 0.33 states per eV and atom at the Fermi level.", "The resistivity times λ is 24.9 × 10⁻¹⁶ Ω m² in the ab plane and 20.6 along c, with a harmonic mean of 23.3."]}, "run_times": {"this_property": ["r²SCAN single point with band energies, 12 runs (10 atoms, 576 k-points, spin-polarised): from 14 s (bands at 60 k-points) to 40 s (bands at 675 k-points) on 16 vCPUs (AMD EPYC), summing to 5.7 min.", "BoltzTraP2, band interpolation and Boltzmann transport, 5 runs (10 atoms, 12 bands): from 4 s (60 irreducible k-points) to 33 s (2,025 irreducible k-points) on 4 vCPUs (AMD EPYC), summing to 55 s.", "Together these used 95 vCPU-minutes."]}}